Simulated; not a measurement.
{"formula": "Sm2Ti2O5S2", "space_group": "I4/mmm", "property": "the band gap in LAK, TASK, mTASK or HLE17, semilocal stand-ins for a hybrid", "method": {"name": "a meta-GGA made for gaps, starting from the crystal as relaxed in r²SCAN", "program": "VASP 6.6.1", "settings": {"functional": "mTASK"}, "run_in": "mTASK", "in_general": "Each meta-GGA is self-consistent on the ground state's structure and magnetic order, without spin–orbit coupling. Against measured gaps, our mean signed errors for s–p semiconductors and for insulators over 4.5 eV were: TASK +0.1 and −0.5 eV, mTASK +0.4 and +0.5, LAK −0.2 and −2.4, HLE17 −0.3 and −1.7, and r²SCAN −0.6 and −2.5. All were low for oxides with empty d shells, and TASK averaged −0.7 in oxides and fluorides. VASP gives the levels, and our own scripts find the band edges. Any check in GPAW calls Libxc through a wrapper of our own for LAK and HLE17, and makes some of its PAW files afresh.", "caveats": ["Our PAW files hold the 4f electrons of Sm in the core, as those of a trivalent ion, so its 4f moments and levels are left out unless a method treats that shell by name."]}, "structure": {"cell": {"a": 3.816, "c": 23.136}, "sites": [["Sm", "4e", 0, 0, 0.3344], ["Ti", "4e", 0, 0, 0.0776], ["O", "2a", 0, 0, 0], ["O", "8g", 0, 0.5, 0.0972], ["S", "4e", 0, 0, 0.2038]], "relaxed_in": "r²SCAN", "starting_structure": "a measured one from the Crystallography Open Database"}, "values": {"band_gap_in_mTASK_in_eV": 1.69, "excess_of_the_least_direct_gap_over_the_band_gap_in_mTASK_in_eV": 0}, "notes_on_the_results": {"notes": ["Band gap in mTASK, by VASP, on the structure that r²SCAN gave: 1.69 eV, direct, at Γ.", "Band gap in r²SCAN itself, by our DFT code in the ground state: 1.15 eV, direct, at Γ."]}, "run_times": {"this_calculation": ["VASP, mTASK ground state and band-edge search (11 atoms, 49 k-points): 2.8 min on 16 vCPUs (Intel Xeon)."]}}